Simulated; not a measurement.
{"series": "The hops that limit the travel of guests between the sites in bixbyite Y2O3, at the charge +2", "what_changes": "the guest", "about": "These values are gathered from the members' own records, and the series may have further members that aren't given here. A pair of members is compared in the methods that have both. The methods disagree on it if two put it in opposite orders, each by more than any stated margin, and it's otherwise too close to tell if one is within that margin. Signs are counted likewise. A percentage is null where the mean size is within the margin. Agreement between methods doesn't show that they're right.", "quantities": [{"quantity": "the migration volume, in Å³", "methods_and_checks": ["Plane-wave PAW DFT, from supercells' stresses, with each method on its own lattice. This kind missed its check against measurements. The main methods missed five measured migration volumes, all small, by 93% of their mean size on average. Only one was in a host with a gap, germanium, where r²SCAN has the right sign but over twice the size. No saddle's anisotropy was checked. A migration volume can depend on the supercell's size, mostly in oxides and Ge. In r²SCAN a larger supercell changed 13 of 77 migration volumes by over 10% and 0.5 Å³, with a median of 19% among those. Ten of them were among the 32 in oxides, and two among the five in Ge."], "members": [{"member": "an interstitial Be"}, {"member": "an interstitial Ca"}, {"member": "an interstitial Hf"}, {"member": "an interstitial Mg"}, {"member": "an interstitial Mn"}, {"member": "an interstitial Ni"}, {"member": "an interstitial Pd", "note": "By the search, a change of spin on the way could lower the barrier."}, {"member": "an interstitial Pt"}, {"member": "an interstitial Ru", "note": "By the search, a change of spin on the way could lower the barrier.", "r²SCAN": 2.7, "HSE06": 2.9, "PBEsol": 2.5}, {"member": "an interstitial S"}, {"member": "an interstitial Ta", "note": "By the search, a change of spin on the way could lower the barrier."}, {"member": "an interstitial Ti"}, {"member": "an interstitial W"}, {"member": "an interstitial Zn"}, {"member": "an interstitial Zr", "note": "By the search, a change of spin on the way could lower the barrier."}, {"member": "an interstitial vanadium"}]}]}